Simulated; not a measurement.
{"formula": "C14H18N2S6", "space_group": "P-1", "property": "orbital make-up of the electronic states", "method": {"name": "r²SCAN+rVV10, with Löwdin's projections of the states", "program": "our DFT code", "known_error": "In our tests on 61 crystals, our DFT code and VASP agreed within 0.05 eV on a centre and 1 point on a share nine times in ten, but another choice of orbitals often changes a share by 10 to 60% of itself, and typically moves a centre by 0.1 eV, or by 0.3 for an early metal's d and 0.7 for a metal's p."}, "notes": ["Our DFT code projects the states on free atoms' orbitals, made orthogonal by Löwdin's method, and our own script averages over energy, so counts and shares are approximate.", "A shell's centre is the mean energy of the middle 80% of its filled states, over all its element's atoms, and its marks are the means around their 10% and 90% points. Its count includes its share of the bonds, so a formally empty shell has one too.", "Energies are from the valence-band top, and states are counted down to −12 eV. A shell may have gaps between its marks, so its centre is a mean and needn't be a level. Weight in a distant band can pull a mark far out, and the centre too.", "The shares of the highest filled and the lowest empty state are means over any states that are degenerate with them. Those within 0.3 eV can differ, since a flatter band nearby can outweigh that state.", "The rest of the states lies in shells that aren't named, such as most elements' outer s, or in no orbital, as between the atoms."], "caution": "Some of these results are doubtful; see the notes after them.", "structure": {"cell": {"a": 4.355, "b": 7.037, "c": 13.911, "alpha": 91.22, "beta": 94.84, "gamma": 96.58}, "sites": [["C", "2i", -0.0089, 0.46, 0.2546], ["C", "2i", 0.001, 0.2881, 0.4125], ["C", "2i", 0.1906, 0.3768, 0.3344], ["C", "2i", 0.2071, 0.2189, 0.4952], ["C", "2i", 0.2461, 0.4265, 0.1026], ["C", "2i", 0.3308, 0.7204, 0.1867], ["C", "2i", 0.4511, 0.5356, 0.0419], ["H", "2i", 0.0742, 0.169, 0.5548], ["H", "2i", 0.1216, 0.422, 0.7176], ["H", "2i", 0.1385, 0.6062, 0.5601], ["H", "2i", 0.1633, 0.8311, 0.619], ["H", "2i", 0.182, 0.6501, 0.7804], ["H", "2i", 0.3178, 0.2693, 0.3026], ["H", "2i", 0.3295, 0.1018, 0.4712], ["H", "2i", 0.3622, 0.4918, 0.366], ["H", "2i", 0.3837, 0.3338, 0.5237], ["N", "2i", 0.1823, 0.5378, 0.1798], ["S", "2i", 0.1089, 0.199, 0.0843], ["S", "2i", 0.3147, 0.8811, 0.2726], ["S", "2i", 0.4467, 0.232, 0.9116]], "relaxed_in": "r²SCAN+rVV10", "starting_structure": "a measured one from the Crystallography Open Database"}, "values": {"filled_shells": {"C 2p": {"electrons_per_atom": 2.8, "centre_eV": -5.21, "lower_mark_eV": -9.6, "upper_mark_eV": -2.6}, "H 1s": {"electrons_per_atom": 0.7, "centre_eV": -5.19, "lower_mark_eV": -10.3, "upper_mark_eV": -2.6}, "N 2p": {"electrons_per_atom": 3.1, "centre_eV": -6.75, "lower_mark_eV": -11.2, "upper_mark_eV": -1.3}, "S 3p": {"electrons_per_atom": 4.0, "centre_eV": -2.52, "lower_mark_eV": -6.3, "upper_mark_eV": -0.3}}, "shares_within_0.3_eV_of_the_valence_band_top_percent": {"S 3p": 87, "C 2p": 6, "N 2p": 3, "the rest": 4}, "shares_within_0.3_eV_of_the_conduction_band_bottom_percent": {"S 3p": 57, "C 2p": 39, "N 2p": 1, "the rest": 2}, "shares_of_the_highest_filled_state_percent": {"S 3p": 88, "C 2p": 4, "N 2p": 4, "the rest": 4}, "shares_of_the_lowest_empty_state_percent": {"S 3p": 55, "C 2p": 42, "the rest": 2}}, "ground_state": {"method": "r²SCAN+rVV10", "program": "our DFT code", "energy_above_hull_meV_per_atom": 147, "magnetic_order": "none"}, "notes_on_the_results": {"notes": ["What a shell has below the lowest energy that is counted, as in the 2s bands of N, O and F, is left out, so its count can be short. That limit may run through a band here, so the marks and centres of H 1s and N 2p may depend on it.", "The remaining notes are on the crystal's structure and ground state.", "In our tests on crystals of molecules, so narrow a gap in r²SCAN+rVV10 was typically 25 to 40% narrower than HSE06's, which may itself be too narrow."]}, "run_times": {"this_property": ["Our DFT code, r²SCAN+rVV10 single point with density of states (40 atoms, 72 k-points, 416-point k-mesh for the density of states): 62 s on 16 vCPUs (AMD EPYC)."]}}